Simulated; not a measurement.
{"formula": "NbAs", "space_group": "I4_1md", "property": "dilute substitutional solute", "of": {"solute": "Fe"}, "method": {"name": "r²SCAN supercell, relaxed in a fixed cell and corrected for its strain", "program": "our DFT code", "known_error": "In pure non-magnetic metals, plain r²SCAN missed 22 measured heats of solution by 0.13 eV on average and up to 0.5, 32 changes of volume by 0.6 Å³ and up to 3.8, with transition metals' the worst, and 18 bindings with a vacancy by 0.07 eV and up to 0.2, and all three heats at saturation were 0.3 to 0.7 eV too high; no compound was checked."}, "notes": ["One atom of Fe took the place of one of Nb or As in a supercell of 48 atoms that repeats every 9.8 Å, and the atoms were relaxed in the fixed cell. Each of two unlike sites was calculated.", "No site between the atoms was calculated. Each relaxation kept its starting symmetry, so a lower form with less would have been missed. Zero-point motion and the entropy of vibrations are left out."], "caution": "Some of these results are doubtful; see the notes after them.", "structure": {"cell": {"a": 3.458, "c": 11.763}, "sites": [["Nb", "4a", 0, 0, 0], ["As", "4a", 0, 0, 0.4178]], "relaxed_in": "r²SCAN", "starting_structure": "a measured one from the Crystallography Open Database"}, "values": {"replaces": "Nb", "heat_of_solution_from_its_element_eV": 1.28, "chemical_potential_of_the_replaced_atom_for_that_heat_from_its_element_eV": -1.35, "heat_of_solution_at_saturation_eV": 1.28, "change_of_volume_Å3_per_solute_atom": -2.2, "solute_moment_μB": 3.1}, "ground_state": {"method": "r²SCAN", "program": "our DFT code", "energy_above_hull_meV_per_atom": 0, "magnetic_order": "none"}, "notes_on_the_results": {"notes": ["Its heat of solution on Nb is 1.28 eV, counted from ferromagnetic bcc Fe (space group Im-3m). That is for the growth of the host that favours the solute most, with a chemical potential, counted from the element at 0 K, of −1.35 eV for Nb, in equilibrium with solid NbAs₂ from the Materials Project. It would be 2.96 eV on As, in the growth that favours each. So those differences aren't site preferences. In a growth in which the host is poorest in Nb, the Fe prefers the site of Nb to that of As by 2.69 eV. In a growth in which the host is poorest in As, the Fe prefers the site of Nb to that of As by 0.66 eV. None of the compounds of Fe that were calculated would form first in that growth, so the heat at saturation is the same. The higher that is, the less dissolves. r²SCAN puts the magnetic metal Fe too low in energy beside many of its compounds, so a heat that is counted from it may be some tenths of an eV too high, above all where the solute loses its moment.", "Relaxing moves the nearest atoms: 6 As by 0.03 Å inwards on average. By the cell's stress and the host's bulk modulus, each atom of Fe would shrink the crystal by 2.2 Å³, or 12% of a mean atom's volume. The Fe has a moment of 3.07 μB. A real solute's may fluctuate or be screened, which this calculation can't show, and its size and heat depend on it. The cell has a net moment of 3.16 μB, along the solute's.", "Only the neutral solute was calculated. The host's bands only touch or overlap slightly, so the real crystal may have a gap, and a charged solute may then cost less.", "The remaining notes are on the crystal's structure and ground state.", "Only estimates put some other structures of this formula higher, so one may still be lower. They rest partly on a stored DFT result in ABINIT's r²SCAN, shifted by a fit to the scale of our DFT code's r²SCAN, and partly on a structure that a learned potential relaxed, and DFT didn't.", "The ground state's bands, in r²SCAN, touch or overlap only slightly, and that functional can close a real gap."]}, "run_times": {"this_property": ["Choice of a supercell: 3 s on 16 vCPUs (AMD EPYC).", "Our DFT code, r²SCAN single point, 7 runs: from 20 s (4 atoms, 2,304 k-points) to 5.8 min (48 atoms, 192 k-points, spin-polarised) on 16 vCPUs (AMD EPYC), summing to 14 min.", "Our DFT code, r²SCAN relaxation in a fixed cell, 6 runs (48 atoms, 3×3×3 k-mesh): from 40 s (4 steps) to 2.3 min (spin-polarised, 6 steps) on 16 vCPUs, summing to 8.7 min.", "Together these used 6.0 vCPU-hours.", "Its runs, timed or not, include those on the perfect crystal, but not any shared ones behind its elements' energies and its competing phases."]}}